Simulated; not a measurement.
{"formula": "AgCuNi2F8", "space_group": "Cmmm", "property": "relaxed structure and formation energy", "method": {"name": "r²SCAN", "program": "dft", "known_error": "On oxides and halides in our tests, it missed measured formation enthalpies by 0.07 eV per atom and volumes by 1% on average. Its competing phases and elements may have used any of our builds. Put on one zero, their energies agreed within 0.13 meV per atom in nine of ten, but about one magnetic run in fifty ended in another state."}, "notes": ["A learned potential took the relaxation's first steps, and DFT finished it. No distortion of lower symmetry was looked for, except any that an order of spins or orbitals brings, so the crystal may be unstable against one.", "The hull is built from a list of measured and predicted phases of these elements, in the same method. Most of those were relaxed by a learned potential and then loosely by DFT, which in a few left the potential's cell as it was.", "In our tests the cohesive energies of 22 transition metals missed by 0.4 eV per atom on average, and a compound carries its elements' errors in proportion.", "The states at the Fermi level are averaged over about 0.1 eV.", "A label such as F1 counts that element's sites, in the structure's order.", "Our list of phases has no other structure of this formula, so none was compared.", "Without a U, r²SCAN can turn an insulating oxide or halide with moments into a metal.", "r²SCAN can give a metal moments that are too large, or that the real one lacks, and can choose the wrong order."], "values": {"formation_energy_eV_per_atom": -1.885, "energy_above_hull_meV_per_atom": 38, "cohesive_energy_eV_per_atom": 3.81, "band_gap_eV": 0.0, "states_at_fermi_level_per_eV_per_atom": 0.3, "unenhanced_sommerfeld_coefficient_mJ_per_K2_per_mol_of_atoms": 0.71, "density_g_per_cm3": 5.1, "volume_Å3_per_atom": 11.95, "magnetic_order": "ferrimagnetic", "kind_of_order_is_decided_in_this_method": true, "net_moment_μB_per_formula_unit": 2.0, "dimensions_of_bonding": 3, "is_polar": false, "nearest_neighbours_Å": {"Cu–F": 1.93, "Ni–F": 1.96, "Ag–F": 2.18}, "neighbours": {"Ag": "6 F (2 at 2.18 and 4 at 2.28 Å) [AgF₆ octahedron, angles 73 to 107°]", "Cu": "6 F (4 at 1.93 and 2 at 2.10 Å) [CuF₆ octahedron]", "Ni": "6 F (2 at 1.96, 2 at 2.01 and 2 at 2.05 Å) [NiF₆ octahedron, angles 72 to 104°]", "F1": "2 Ni at 2.05 Å and 1 Ag at 2.18 Å", "F2": "2 Ni at 2.01 Å and 1 Cu at 2.10 Å", "F3": "1 Cu at 1.93 Å, 1 Ni at 1.96 Å (Cu–F–Ni 140°) and 1 Ag at 2.28 Å"}, "shortest_distances_of_other_pairs_Å": {"Ni–Ni": 3.06, "Ag–Cu": 3.19, "Cu–Ni": 3.65, "Ag–Ni": 3.71}, "lowest_mixture_of_other_formulas": [{"formula": "NiF2", "space_group": "P4_2/mnm", "share_of_atoms": 0.5, "formation_energy_eV_per_atom": -2.256, "structure_is_from": "the Materials Project"}, {"formula": "Ag3CuF8", "space_group": "R-3m", "share_of_atoms": 0.333, "formation_energy_eV_per_atom": -1.467, "structure_is_by_analogy": true}, {"formula": "CuF2", "space_group": "P2_1/c", "share_of_atoms": 0.167, "formation_energy_eV_per_atom": -1.833, "structure_is_from": "the Materials Project"}], "energy_above_that_mixture_meV_per_atom": 38}, "structure": {"cell": {"a": 6.631, "b": 6.781, "c": 6.378}, "sites": [["Ag", "2a", 0, 0, 0], ["Cu", "2d", 0, 0, 0.5], ["Ni", "4l", 0, 0.5, 0.2597], ["F", "4i", 0, 0.322, 0], ["F", "4j", 0, 0.3091, 0.5], ["F", "8o", 0.2049, 0, 0.2861]], "relaxed_in": "r²SCAN", "before_relaxation": {"source": "a calculated one from the Alexandria database", "space_group": "Cmmm", "cell": {"a": 6.719, "b": 6.834, "c": 6.553}, "sites": [["Ag", "2a", 0, 0, 0], ["Cu", "2d", 0, 0, 0.5], ["Ni", "4l", 0, 0.5, 0.2605], ["F", "4i", 0, 0.3224, 0], ["F", "4j", 0, 0.3081, 0.5], ["F", "8o", 0.2005, 0, 0.28]]}}, "notes_on_the_results": {"notes": ["Through its 6 F, Ag shares edges with 2 Cu, and corners with 8 Ni. Through its 6 F, Cu shares edges with 2 Ag, and corners with 8 Ni. Through its 6 F, Ni shares edges with 2 Ni, and corners with 4 Ag and 4 Cu.", "The formation energy is relative to fcc Ag, fcc Cu, ferromagnetic fcc Ni and F₂ molecules.", "Its Fermi level lies about 0.3 eV below a gap of about 0.3 eV, with 1 hole between them for every 12 atoms."]}, "run_times": {"relaxation_and_ground_state": ["The learned potential PET-OMat, first guess at the structure, which DFT may not use (12 atoms): 10 s on 4 vCPUs (AMD EPYC).", "r²SCAN single point, 10 runs (12 atoms): from 19 s (72 k-points, spin-polarised) to 1.9 min (192 k-points, spin-polarised, light settings) on 4 vCPUs (Intel Xeon), summing to 9.2 min.", "r²SCAN single point, 14 runs (spin-polarised): from 8 s (24 atoms, 96 k-points, light settings) to 48 s (24 atoms, 128 k-points, light settings) on 16 vCPUs (Intel Xeon), summing to 5.5 min.", "r²SCAN relaxation, 2 runs (12 atoms, 256 k-points, spin-polarised): 20 s (6 steps) and 26 s (5 steps) on 16 vCPUs (Intel Xeon).", "r²SCAN single point with band energies, 2 runs (12 atoms, 640 k-points, spin-polarised): 24 s (bands at 8 k-points) and 25 s (bands at 244 k-points) on 16 vCPUs (Intel Xeon).", "Together these used 2.5 vCPU-hours."]}}